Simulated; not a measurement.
{"material": "amorphous SiO₂/largely crystalline HfO₂ with an oxide layer of 75% Pb and 25% V", "family": "dipole layers between amorphous silica and largely crystalline hafnia", "design": {"dopant": "Pb", "codopant": "V", "share": 25}, "added_cations_1e14_per_cm2": {"Pb": 5.44, "V": 1.81}, "method": "Learned potentials made this structure. NEP89 quenched the two films, and PET-MAD relaxed them, and then, with every mass set to 25 u, melted the middle of the stack at 5000 K, held it at 3200 K for 4.5 ps, cooled it to 1400 K in 9 ps and then to 100 K, and relaxed it. r²SCAN at 500 eV (PAW, Γ point, dipole correction) then relaxed it for up to 12 steps, towards 0.12 eV/Å. Atoms tagged 0 stayed where the potentials put them, and those tagged 2 moved as one body. The undoped stacks' and crystalline oxides' values were calculated beforehand in the DFT code, with the same PAW files. A threshold shift is the vacuum step of a blank, which is the same stack with a layer of HfO₂, less this stack's.", "check_against_measurements": "This method missed its check: for six elements, differences between mean shifts were 0.32 V off, where 0.25 was allowed and predicting no change gives 0.44. That supports a large change's direction, and not its size. The other quantities are unchecked. No measured shift was compared for Pb. No measured shift was compared for V.", "limits": "There is no silicon channel, gate metal or fixed charge, and the layer was put at the interface by hand. The potentials have no explicit long-range electrostatics. PET-MAD's energies favour large dipoles more than r²SCAN's do, so it probably exaggerates differences between layers. The slab's free faces can set its gap. The melt's height is fixed by an assumed volume for each oxide, which the added thickness mostly repeats.", "note": "This is one small glass. Its step scatters from glass to glass by 0.6 to 1.2 V, depending on the layer, so only the mean of many is a prediction. A state's shares are as the DFT code divides it among the atoms, and another division would give other shares.", "zero_of_the_shifts": "The blank only adds HfO₂ to HfO₂, which should shift nothing, yet its vacuum step lies 0.26 ± 0.05 V from that of the stack with no layer, for an unknown cause. So the zero of these shifts is unsure by about that much, and those from the blank were mostly more negative than the measured ones.", "threshold_shift_of_all_cells_V": {"mean": -0.784, "standard_error": 0.07, "cells": 127, "mean_from_the_stack_with_no_layer": -0.523}, "r2SCAN": {"vacuum_step_hafnia_less_silica_eV": -0.913, "slab_gap_eV": 2.273, "highest_filled_state_shares": {"O": 0.75, "Si": 0.04, "Hf": 0.0, "Pb": 0.21, "V": 0.0}, "lowest_empty_state_shares": {"O": 0.28, "Si": 0.0, "Hf": 0.02, "Pb": 0.01, "V": 0.68}, "threshold_shift_V": -0.377, "largest_force_left_eV_per_angstrom": 1.888, "dopants": {"Pb": {"effective_coordination_number": 3.68, "oxygen_bond_angstrom": 2.387, "share_of_its_oxygens_on_Si": 0.55, "share_of_its_oxygens_on_Hf": 0.45}, "V": {"effective_coordination_number": 3.74, "oxygen_bond_angstrom": 1.705, "share_of_its_oxygens_on_Si": 0.12, "share_of_its_oxygens_on_Hf": 0.5}}, "Si_O_Si_bridges": 42, "oxygens_on_one_Si": 12, "O_O_bonds": 0}, "structure_from_the_learned_potentials": {"cell_angstrom": [10.5, 10.5, 30.0], "elements": "O O O Si O Si Si Si Si O O O Si O O Si O O Si O Si O O Si O Si O Si O Si O O O O O Si O O Si O Si O O O O O O Si O O O O O O O Si O Si Si Si Si O Si O O O O O Si O O O O Hf O Hf Hf O O O O O O O O O Hf Hf O O O Hf O Hf O O O O Hf O Hf O O O Hf O Hf Hf O O O O Hf Hf Hf O Hf Hf O Hf O O O Hf Hf Hf O O O Hf O Hf O O O O O O O O Hf O O O O Pb O O O Pb Pb V Pb Pb Pb O O O O O V O O", "tags": "1010011110010111110000110000100011111101010100100001000111101011010101002212212212222111212111222221221121112122122111121111221212211121211112221111111111111111111", "positions_angstrom": [[2.362, 5.139, 10.662], [8.64, 5.703, 7.706], [2.46, 9.846, 9.174], [5.654, 4.928, 6.896], [6.681, 10.021, 9.005], [6.394, 1.076, 9.223], [9.186, 1.188, 15.49], [10.341, 3.098, 13.575], [1.474, 4.718, 9.409], [6.353, 4.644, 8.342], [8.553, 8.902, 7.587], [1.17, 2.282, 12.835], [1.719, 0.686, 8.687], [10.317, 0.15, 11.915], [4.587, 6.907, 14.539], [8.827, 0.772, 10.981], [5.2, 9.177, 11.683], [3.575, 8.539, 16.412], [2.967, 1.622, 6.118], [2.766, 3.223, 5.806], [8.082, 9.222, 9.085], [2.188, 3.916, 8.175], [7.396, 8.046, 10.078], [1.18, 0.981, 11.675], [8.873, 7.211, 5.558], [7.969, 4.474, 8.552], [9.904, 9.843, 5.546], [2.728, 4.519, 6.76], [1.15, 3.457, 18.343], [0.227, 0.651, 6.088], [0.451, 7.987, 6.928], [4.494, 1.259, 5.624], [9.847, 4.282, 12.51], [9.173, 10.012, 9.939], [8.242, 4.488, 10.157], [3.156, 8.405, 9.428], [1.333, 1.439, 10.091], [5.705, 6.613, 11.438], [8.563, 2.838, 6.165], [4.973, 0.819, 12.974], [8.208, 5.837, 6.135], [7.801, 1.614, 9.793], [2.876, 1.287, 7.712], [5.38, 1.316, 10.482], [8.455, 3.114, 7.778], [5.592, 3.574, 6.03], [9.249, 1.968, 14.05], [9.53, 8.482, 6.374], [0.432, 0.506, 7.703], [6.58, 5.996, 6.088], [1.726, 0.815, 5.425], [0.271, 3.772, 15.002], [4.114, 5.325, 7.022], [0.811, 6.047, 8.714], [7.326, 1.817, 5.749], [4.272, 8.453, 14.943], [2.641, 0.282, 12.001], [4.037, 10.036, 12.445], [5.797, 7.977, 10.621], [1.43, 6.865, 7.462], [6.125, 1.522, 11.958], [1.761, 5.754, 6.311], [9.483, 3.783, 10.966], [0.176, 3.926, 9.917], [8.563, 4.352, 5.479], [2.684, 7.993, 10.904], [5.712, 1.647, 7.863], [4.775, 8.208, 9.372], [5.797, 2.002, 6.292], [7.512, 0.528, 12.065], [2.737, 7.598, 8.092], [9.898, 2.016, 5.783], [8.251, 3.045, 22.761], [9.725, 10.044, 24.146], [4.35, 8.314, 20.806], [9.727, 3.044, 24.146], [1.888, 8.294, 23.043], [9.676, 5.016, 20.261], [0.521, 4.792, 24.513], [3.001, 6.544, 22.758], [4.509, 4.857, 20.118], [5.722, 6.546, 22.564], [8.58, 1.296, 24.574], [3.328, 4.794, 24.572], [8.249, 6.548, 22.762], [7.321, 6.474, 19.193], [5.424, 3.085, 20.527], [2.948, 8.367, 19.321], [0.52, 8.295, 24.516], [6.736, 10.017, 18.761], [5.72, 10.045, 22.565], [5.373, 10.192, 20.452], [1.861, 6.672, 18.917], [0.536, 6.495, 20.475], [0.474, 3.044, 22.558], [5.769, 1.294, 24.521], [3.003, 3.045, 22.758], [8.58, 8.297, 24.575], [4.474, 3.043, 24.148], [4.393, 1.43, 20.449], [7.138, 1.296, 23.05], [3.327, 1.295, 24.571], [6.901, 4.728, 20.967], [9.555, 1.305, 20.619], [7.139, 4.796, 23.048], [8.435, 2.094, 16.63], [5.604, 6.613, 20.407], [8.171, 8.421, 19.19], [0.472, 10.043, 22.559], [6.736, 2.989, 18.973], [0.472, 6.545, 22.559], [8.581, 4.797, 24.573], [8.036, 4.598, 19.238], [7.136, 8.296, 23.051], [1.89, 4.793, 23.043], [1.523, 1.333, 20.842], [10.206, 3.271, 16.926], [0.293, 10.128, 20.401], [1.976, 6.445, 13.78], [4.472, 10.044, 24.149], [9.718, 8.169, 20.439], [1.682, 8.336, 20.954], [1.6, 4.713, 20.927], [0.45, 3.01, 20.354], [1.889, 1.295, 23.042], [9.725, 6.545, 24.146], [8.745, 10.161, 15.36], [5.769, 4.794, 24.518], [0.202, 1.311, 16.227], [4.472, 6.543, 24.148], [5.724, 3.044, 22.564], [5.408, 8.837, 17.419], [4.238, 9.859, 18.702], [1.472, 9.708, 18.796], [3.327, 8.294, 24.57], [6.916, 8.394, 20.842], [0.52, 1.296, 24.514], [6.919, 1.19, 20.864], [8.794, 4.998, 17.217], [3.092, 4.666, 15.583], [8.114, 1.288, 19.191], [3.0, 10.045, 22.759], [8.249, 10.046, 22.762], [5.768, 8.294, 24.523], [9.71, 7.528, 17.8], [3.324, 2.551, 14.12], [9.431, 2.244, 11.337], [5.712, 9.165, 15.329], [3.771, 4.446, 13.05], [0.565, 9.459, 16.756], [1.058, 6.828, 11.647], [3.35, 5.647, 14.23], [3.048, 4.849, 18.167], [7.595, 9.041, 13.832], [4.978, 4.586, 10.946], [6.248, 3.042, 12.348], [9.313, 10.141, 18.753], [4.763, 7.267, 18.539], [8.98, 7.048, 15.219], [9.32, 2.943, 18.873], [8.598, 6.766, 16.759], [3.511, 9.25, 13.776], [7.252, 7.877, 17.167]]}, "structure_after_r2SCAN": {"cell_angstrom": [10.5, 10.5, 30.0], "elements": "O O O Si O Si Si Si Si O O O Si O O Si O O Si O Si O O Si O Si O Si O Si O O O O O Si O O Si O Si O O O O O O Si O O O O O O O Si O Si Si Si Si O Si O O O O O Si O O O O Hf O Hf Hf O O O O O O O O O Hf Hf O O O Hf O Hf O O O O Hf O Hf O O O Hf O Hf Hf O O O O Hf Hf Hf O Hf Hf O Hf O O O Hf Hf Hf O O O Hf O Hf O O O O O O O O Hf O O O O Pb O O O Pb Pb V Pb Pb Pb O O O O O V O O", "tags": "1010011110010111110000110000100011111101010100100001000111101011010101002212212212222111212111222221221121112122122111121111221212211121211112221111111111111111111", "positions_angstrom": [[2.269, 5.104, 10.691], [8.64, 5.703, 7.706], [2.474, 9.835, 9.159], [5.654, 4.928, 6.896], [6.681, 10.021, 9.005], [6.365, 1.074, 9.209], [10.37, 1.53, 15.417], [10.832, 3.307, 13.334], [1.456, 4.707, 9.38], [6.353, 4.644, 8.342], [8.553, 8.902, 7.587], [1.506, 2.316, 12.58], [1.719, 0.686, 8.687], [10.499, 0.09, 12.02], [4.879, 6.955, 14.743], [8.741, 0.856, 10.879], [5.282, 9.163, 11.611], [4.566, 8.879, 16.52], [2.967, 1.622, 6.118], [2.766, 3.223, 5.806], [8.082, 9.222, 9.085], [2.188, 3.916, 8.175], [7.431, 8.015, 10.022], [1.368, 0.888, 11.677], [8.873, 7.211, 5.558], [7.969, 4.474, 8.552], [9.904, 9.843, 5.546], [2.728, 4.519, 6.76], [2.739, 3.798, 18.033], [0.227, 0.651, 6.088], [0.451, 7.987, 6.928], [4.494, 1.259, 5.624], [10.092, 4.339, 12.271], [9.151, 10.04, 9.991], [8.268, 4.432, 10.145], [3.205, 8.409, 9.398], [1.408, 1.388, 10.11], [5.722, 6.576, 11.363], [8.563, 2.838, 6.165], [5.056, 0.808, 12.975], [8.208, 5.837, 6.135], [7.786, 1.656, 9.714], [2.876, 1.287, 7.712], [5.402, 1.347, 10.486], [8.455, 3.114, 7.778], [5.592, 3.574, 6.03], [9.842, 2.258, 14.063], [9.53, 8.482, 6.374], [0.432, 0.506, 7.703], [6.58, 5.996, 6.088], [1.726, 0.815, 5.425], [1.082, 4.134, 14.472], [4.114, 5.325, 7.022], [0.811, 6.047, 8.714], [7.326, 1.817, 5.749], [4.983, 8.545, 15.005], [2.757, 0.096, 12.077], [4.215, 9.969, 12.503], [5.838, 7.953, 10.577], [1.43, 6.865, 7.462], [6.137, 1.559, 11.966], [1.761, 5.754, 6.311], [9.562, 3.734, 10.845], [0.166, 3.829, 9.706], [8.563, 4.352, 5.479], [2.761, 7.939, 10.864], [5.712, 1.647, 7.863], [4.821, 8.189, 9.32], [5.797, 2.002, 6.292], [7.562, 0.65, 12.043], [2.737, 7.598, 8.092], [9.898, 2.016, 5.783], [9.811, 3.514, 22.343], [11.285, 10.513, 23.727], [5.875, 8.764, 20.339], [11.287, 3.514, 23.727], [3.448, 8.763, 22.624], [11.174, 5.566, 19.856], [2.081, 5.262, 24.095], [4.561, 7.013, 22.34], [6.006, 5.316, 19.71], [7.282, 7.015, 22.146], [10.14, 1.765, 24.156], [4.888, 5.264, 24.154], [9.809, 7.017, 22.343], [8.814, 6.948, 18.678], [6.935, 3.546, 20.123], [4.422, 8.848, 18.814], [2.08, 8.764, 24.098], [8.254, 10.409, 18.332], [7.28, 10.514, 22.146], [6.913, 10.658, 20.029], [3.388, 7.085, 18.498], [2.085, 6.964, 20.079], [2.034, 3.513, 22.139], [7.329, 1.763, 24.102], [4.563, 3.514, 22.339], [10.14, 8.766, 24.156], [6.034, 3.512, 23.73], [5.921, 1.892, 20.059], [8.698, 1.765, 22.631], [4.887, 1.764, 24.153], [8.418, 5.247, 20.548], [11.106, 1.788, 20.159], [8.699, 5.264, 22.629], [9.721, 2.272, 16.682], [7.115, 7.074, 19.985], [9.687, 8.878, 18.774], [2.031, 10.512, 22.14], [8.252, 3.477, 18.606], [2.032, 7.014, 22.141], [10.141, 5.266, 24.155], [9.552, 5.075, 18.85], [8.696, 8.765, 22.633], [3.45, 5.262, 22.624], [3.069, 1.791, 20.454], [11.735, 3.85, 16.583], [1.811, 10.606, 20.008], [2.314, 6.907, 13.695], [6.032, 10.513, 23.73], [11.25, 8.635, 19.997], [3.229, 8.795, 20.52], [3.13, 5.189, 20.521], [2.0, 3.46, 19.954], [3.449, 1.764, 22.623], [11.285, 7.014, 23.727], [10.192, 10.437, 15.217], [7.329, 5.263, 24.1], [1.467, 1.892, 15.762], [6.032, 7.012, 23.73], [7.284, 3.513, 22.145], [6.833, 9.223, 17.012], [5.772, 10.346, 18.283], [2.98, 10.236, 18.424], [4.887, 8.764, 24.152], [8.465, 8.813, 20.43], [2.08, 1.764, 24.095], [8.462, 1.638, 20.437], [10.209, 5.425, 16.79], [3.031, 5.203, 15.768], [9.643, 1.779, 18.713], [4.56, 10.514, 22.34], [9.809, 10.515, 22.343], [7.328, 8.764, 24.105], [11.153, 7.973, 17.304], [3.572, 2.626, 13.998], [9.554, 2.19, 11.246], [6.512, 9.095, 15.013], [3.886, 4.701, 13.141], [1.973, 9.851, 16.461], [1.108, 6.871, 11.645], [3.487, 5.954, 14.25], [4.544, 5.272, 17.779], [9.094, 9.353, 13.637], [4.939, 4.621, 10.947], [6.15, 3.085, 12.364], [10.839, 10.581, 18.338], [6.292, 7.692, 18.108], [10.328, 7.428, 14.759], [10.879, 3.497, 18.497], [9.993, 7.186, 16.32], [3.961, 9.251, 13.941], [8.684, 8.342, 16.627]]}, "run_times": ["melt and quench of 2 cells with the learned potential PET-MAD, 64 runs (163 atoms): 3,244 to 5,828 s each on 4 vCPUs (AMD EPYC, Intel Xeon).", "r²SCAN relaxation, 127 runs (163 atoms): 108 to 819 s each on 16 vCPUs (AMD EPYC, Intel Xeon).", "HSE06 single point, 4 runs (163 atoms): 756 to 891 s each on 16 vCPUs (AMD EPYC)."]}